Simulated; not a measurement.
{"formula": "CuVO3", "space_group": "R-3", "property": "point defect", "of": {"defect": "interstitial H"}, "method": {"name": "HSE06 supercell at one k-point, with the atoms held where r²SCAN left them after a search in PBEsol, and corrected for its size", "program": "VASP 6.6.1, with our DFT code for the band gap and the permittivities, and pydefect 0.10.1 for the correction", "known_error": "This sort of defect wasn't checked systematically, but donors' levels deeper than 0.1 eV were 0.3 eV from measured ones on average, and anion vacancies' 0.5 eV."}, "notes": ["Charges from +1 to −1 were calculated, in a supercell of 80 atoms whose images lie 9.9 Å apart. There, at one mean-value k-point, away from Γ, VASP relaxed twelve defect structures with PBEsol, and then, with r²SCAN, the best at each charge that the defect held. A relaxation stops, often at its first step in the second functional, once it is predicted to gain under 4 meV more in the first or 8 meV in the second, and that gain is counted. One that runs out of steps may have up to 50 meV left. The size correction (after Kumagai and Oba) uses a static permittivity of 17 to 46 by axis.", "Only its likeliest places were calculated, so a lower one may have been missed. Only the nearest neighbours are listed, so longer bonds may be left out.", "The remaining notes are on the crystal's structure and ground state.", "r²SCAN puts Cu's and Ag's filled d levels too high, so such a compound's gap is typically 0.8 to 1.5 eV too narrow, and can close."], "caution": "Some of these results are doubtful; see the notes after them.", "structure": {"cell": {"a": 4.929, "c": 14.059}, "sites": [["Cu", "6c", 0, 0, 0.1415], ["V", "6c", 0, 0, 0.3552], ["O", "18f", 0.0078, 0.37, 0.9237]], "relaxed_in": "r²SCAN", "starting_structure": "a calculated one from the Materials Project"}, "values": {"host_band_gap_eV": 1.45, "stable_charges": [1, 0], "transition_levels": [{"charges": "+1/0", "above_valence_band_eV": 0.39, "below_conduction_band_eV": 1.07}]}, "ground_state": {"method": "r²SCAN", "program": "our DFT code", "energy_above_hull_meV_per_atom": 0, "magnetic_order": "none"}, "notes_on_the_results": {"notes": ["VASP then ran HSE06 on five of the defect's structures and on the perfect cell, with the atoms held. Those are the states that were stable in r²SCAN or might become so, and the hybrid hasn't tested any other charge. The valence-band top is the perfect cell's highest level, moved by r²SCAN's step from its k-point to the true top, and the gap of 1.5 eV is HSE06's by our DFT code.", "As the Fermi level rises through the gap, the defect's charge goes from +1 to 0. (+1/0) lies 0.39 eV above the valence-band top and 1.07 eV below the conduction-band bottom. No negative state was found to be stable in the gap (though the crossing (0/−1) lies only 0.07 eV inside the conduction band).", "Counting from the valence-band top, the study from r²SCAN's energies, in the same gap, has (+1/0) at 0.95 eV; (0/−1) at 1.44 eV.", "At a charge of +1, it has 1 O at 0.99 Å. At a charge of 0, with one unpaired electron and 61% of the atoms' spin on one V, it has 1 O at 0.99 Å.", "At a charge of −1, HSE06 leaves a force of 1.3 eV/Å, net of any in the perfect cell, on an atom of a localised state that misses being stable by 0.07 eV, so that state might gain up to some tenths of an eV by relaxing.", "In r²SCAN the lowest state at a charge of −1 came from the proton's own structure, and lies 1.17 eV below the best from the other starting structures. From +1 to that state the H stays bonded to O, and the highest filled orbital then has its largest share, 26%, on one V."]}, "run_times": {"this_property": ["Our DFT code, r²SCAN single point (10 atoms, 98 k-points): 5 s on 4 vCPUs (AMD EPYC).", "Our DFT code, HSE06 single point with band energies (10 atoms, 196 k-points, bands at 6 k-points): 85 s on 16 vCPUs (AMD EPYC).", "Our DFT code, r²SCAN single point with band energies (10 atoms, 200 k-points, bands at 4 k-points): 5 s on 4 vCPUs (AMD EPYC).", "Our DFT code, r²SCAN DFPT Γ-point phonons, permittivity and Born charges with their ground state (10 atoms, 432 k-points, further k-points of its own for the field's response): 3.4 min on 4 vCPUs (Intel Xeon Platinum 8259CL).", "pydefect, finite-size charge corrections, 23 runs: 2 to 4 s each on 4 vCPUs, summing to 58 s.", "Its runs, timed or not, include those on the perfect crystal, and the semilocal search for the defect's structures."]}}